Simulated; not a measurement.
{"formula": "V3AlN", "space_group": "Cmcm", "property": "electric field gradients and quadrupole couplings", "method": {"name": "r²SCAN", "program": "dft", "known_error": "In our tests on 74 crystals, none a known magnet or with a U, 83 quadrupole couplings lay typically 10% from the measured ones, but small ones can be far off, and in four salts with nearly degenerate d orbitals Fe's Mössbauer splittings were mostly 1.6 to 3 times too large."}, "notes": ["The gradients are for atoms at rest. Vzz is the tensor's principal value of largest size. A coupling is the size of eQVzz/h, for the isotope's tabulated quadrupole moment Q (Stone, IAEA, INDC(NDS)-0833, 2021). A site's number counts its element's sites in the structure's order.", "The gradients are those of the magnetic state, whose order, uneven filling of the orbitals or slight distortion can give a site a gradient or an asymmetry that the structure's symmetry forbids. Where it makes a site's atoms differ, the largest is given. An NQR line leaves out the hyperfine field of that order, which would split it."], "caution": "Some of these results are doubtful; see the notes after them.", "values": {"sites": {"V1": {"Vzz_1e21_V_per_m2": 5.0, "asymmetry": 0.51, "isotope": "51V", "quadrupole_coupling_size_MHz": 6.29, "highest_NQR_line_MHz": 1.31}, "V2": {"Vzz_1e21_V_per_m2": 2.53, "asymmetry": 0.58, "isotope": "51V", "quadrupole_coupling_size_MHz": 3.18, "highest_NQR_line_MHz": 0.657}, "Al": {"Vzz_1e21_V_per_m2": 2.3, "asymmetry": 0.37, "Vzz_axis": "along a (towards a neighbouring Al)", "isotope": "27Al", "quadrupole_coupling_size_MHz": 8.16, "highest_NQR_line_MHz": 2.38}, "N": {"Vzz_1e21_V_per_m2": 0.41, "asymmetry": 0.85, "isotope": "14N", "quadrupole_coupling_size_MHz": 0.202, "highest_NQR_line_MHz": 0.194}}}, "structure": {"cell": {"a": 2.883, "b": 10.374, "c": 7.986}, "sites": [["V", "4c", 0, 0.0273, 0.25], ["V", "8f", 0, 0.3738, 0.0357], ["Al", "4c", 0, 0.7428, 0.25], ["N", "4a", 0, 0, 0]], "relaxed_in": "r²SCAN", "starting_structure": "a calculated one, made by putting other elements into a structure from the Materials Project or the Crystallography Open Database and relaxing it with the learned potential PET-OMat"}, "ground_state": {"method": "r²SCAN", "program": "dft", "energy_above_hull_meV_per_atom": 61, "magnetic_order": "antiferromagnetic"}, "notes_on_the_results": {"notes": ["By Löwdin's projections, Al's p orbital along the axis of Vzz holds 0.77 electrons, and the two across it 0.95 each on average. These counts move charge from anions to cations, so they compare only between sites with like neighbours, and to about 0.03 electron. In our tests an imbalance of under 0.2 electron followed the gradient poorly.", "At V1, V2 and N, a coarser mesh of k-points may change the gradient by up to a quarter, or by 0.04 × 10²¹ V/m² where it is small.", "Where the asymmetry is near 1, Vzz's sign and axis say little.", "The remaining notes are on the crystal's structure and ground state.", "DFT often gives a metal weak moments that the real one lacks, so this one's may not be real."]}, "run_times": {"this_property": ["r²SCAN single point with electric field gradients, 2 runs (10 atoms, spin-polarised): 2.5 min (1,440 k-points) and 4.2 min (3,456 k-points) on 16 vCPUs (AMD EPYC).", "r²SCAN single point (10 atoms, 800 k-points, spin-polarised): 1.8 min on 16 vCPUs (AMD EPYC).", "Together these used 2.3 vCPU-hours."]}}